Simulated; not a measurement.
{"fragment": "SiH3SiH2", "formula": "Si2H5", "covered_by": "Si*, 4 in the cell, or 3.7 a nm²", "face": "Ir(211)", "about": "Part of a network of reactions for the thermal atomic layer deposition of Ir on itself. The slab was cut from the crystal at rev-vdW-DF2's lattice (a = 3.859 Å), and is 8.5 Å thick, with its lowest 50% of atoms held. It has (111) terraces three atoms wide, between (100) steps. In rev-vdW-DF2's tests of this slab with Cl, CO and an adatom, a finer k-mesh than the energies' moved an energy of adsorption by up to 0.008 eV (0.4%), a wider cell (where the site was the same) by 0.009 eV (0.5%), and more held layers by 0.02 eV (1.2%), where the percentages are of those energies' mean size.", "method": "Plane-wave PAW DFT in our DFT code. rev-vdW-DF2 made the structures and vibrations, from starts that learned potentials proposed, and r²SCAN+rVV10, optB88-vdW and RPBE are single points on those structures. optB88-vdW is close kin to rev-vdW-DF2, so their agreement shows little. RPBE has no dispersion, so it binds large fragments too weakly, to the slab and to each other. A star marks what is adsorbed. Energies are electronic, with no zero-point energy unless they say so. PET-MAD ran with D3 dispersion. The slab is Ir72, with its lowest 36 atoms held, in a cell of 1.09 nm² by 27.5 Å, with a dipole correction. Its k-mesh is 2×2 shifted for structures and 3×3 shifted for energies, which are extrapolated from a Gaussian smearing of 0.2 eV. Each energy had a search for lower electronic states. rev-vdW-DF2's also tested for a magnet, and the other methods have spin only where it found one. In a bond or a structure the slab's atoms are marked (s) and the layer's (l), and z is from the slab's highest atom under the layer alone. Atoms count as bonded within 1.22 times the sum of their covalent radii plus 0.1 Å, and hollows of different stacking aren't told apart. Wavenumbers are with the slab held still, so by the reduced mass the stretch of a bond to one of its atoms is too low, by up to about half where that atom is much the lighter. The layer is held still too, so the stretch of a heavy atom's bond to one of its light atoms can be several times too low. The layer serves as the surface. Its atoms stay near their places in the lowest arrangement found in which all touch the slab, and none of the slab's moves by over about 1.8 Å. Each energy is taken against that layer alone. Whatever the equation names is added to the whole layer. Whether such a layer would form, or last at a process's temperature, isn't tested here.", "the_layer_alone_in_rev-vdW-DF2": {"copies_by_their_bonds": {"Si to 5 Ir": 4}, "contacts_of_bonding_length_between_copies": {"Si–Si": 2}}, "known_errors": ["Against 9 binding energies of H, O and small molecules on Ru, Rh and Ir, derived from measurements, the mean absolute error was 0.33 eV (29% of the mean size) in rev-vdW-DF2, 0.49 (43%) in r²SCAN+rVV10, 0.33 (29%) in optB88-vdW and 0.29 (25%) in RPBE. In rev-vdW-DF2, all of them were too strong. RPBE's error is mostly that of NH₃ and two alkanes, which it binds too weakly or not at all. In rev-vdW-DF2, 7 differences between them of over 0.2 eV (0.61 on average) were 25% off, and 100% had the right sign. So rev-vdW-DF2 missed our pass mark (0.2 eV and 25%, with differences under 50% off and 85% right in sign). Trends between faces are barely tested. No measured case had a halogen, a precursor or a large ligand, or was on Mo or a compound.", "That check is of clean faces. Among spectators only two values were checked, water's binding among O on Ru and CO's barrier to burning among O on Rh (with 0.44 of a layer, against the measured 0.5), and the mean absolute error was 0.18 eV (20% of the mean size) in rev-vdW-DF2, 0.33 (37%) in r²SCAN+rVV10, 0.18 (21%) in optB88-vdW and 0.27 (30%) in RPBE. These are too few for a pass.", "A lower arrangement may exist. A fragment that is no step's reactant has seldom had such a start.", "Of 161 random states and tops on covered faces, a search twice as long from another seed found one lower by over 0.1 eV for 29 (18%), by 1.12 eV at most, and only a higher one for 25. It found one for 1 of the 2 that had none.", "In 14 random cases with no spin in the narrower cells, VASP's r²SCAN+rVV10 gave the saddles' heights over their two ends within 0.008 eV of this program's on average (1.0% of their mean size), and 0.04 eV at worst."], "search": "The learned potential PET-MAD relaxed 40 starts, and then 16 changes to the lowest. Another learned potential relaxed the lowest again, with more starts. DFT relaxed 5 of the proposed structures.", "reaction": "2 SiH4(g) → SiH3SiH2* + 1.5 H2(g)", "its_energy_eV": {"covered": {"rev-vdW-DF2": -0.77, "r²SCAN+rVV10": -0.91, "optB88-vdW": -0.79, "RPBE": -0.29, "range": "0.62 eV, 90% of their mean size (0.14 eV without RPBE)", "signs": "agree"}}, "in_rev-vdW-DF2": {"bonded": "Si to 1 Si", "bonds_to_the_slab_Å": {"Si1–Si(l)": [2.35]}, "own_bonds_Å": {"Si1–H2": 1.5, "Si1–H3": 1.5, "Si1–Si4": 2.35, "Si4–H5": 1.49, "Si4–H6": 1.49, "Si4–H7": 1.49}, "bader_charge_e": 0.2, "bader_charges_e": {"Si1": 1.39, "H2": -0.63, "H3": -0.63, "Si4": 1.99, "H5": -0.64, "H6": -0.64, "H7": -0.64}, "work_function_eV": {"the_layer_alone": 5.35, "with_it": 5.1}, "wavenumbers_cm-1": "27 39 55 84 125 276 331 411 477 484 640 647 836 878 911 913 2129 2141 2146 2156 2159", "structure_Å": "Si1 0.00 0.00 2.62; H2 1.48 -0.16 2.80; H3 -0.39 1.44 2.76; Si4 -1.23 -1.39 4.06; H5 -2.68 -1.23 3.75; H6 -0.83 -2.81 3.80; H7 -0.99 -1.07 5.50; Si(l) -0.64 -0.80 0.51"}, "notes": ["On the clean face it relaxed to 2 SiH* + 3 H*."], "doubts": ["Some of these results are doubtful; see the notes after them."], "notes_on_the_results": {"doubts": ["SiH3SiH2* has a pose 3.27 eV lower in rev-vdW-DF2 that counts as broken, though its Si–H distance is only 2.17 Å, so its energy depends on where a bond is taken to end.", "In rev-vdW-DF2 2 of 5 starts of SiH3SiH2* didn't stay as they were. The lowest of those became SiH2SiH2* + H*, 3.27 eV below the given state, which may be short-lived."]}, "run_times": ["a search for a fragment's layers with the learned potential PET-MAD (98 atoms): 3,565 s on 16 vCPUs (AMD EPYC).", "anneals by molecular dynamics, and relaxations with a learned potential, and not DFT (76 atoms): 135 s on one shared H100.", "relaxations with a learned potential, and not DFT, 2 runs (76 to 83 atoms): 1 to 9 s each on one shared H100.", "rev-vdW-DF2 relaxation of a slab in our DFT code, 9 runs (76 to 83 atoms): 76 to 831 s each on 16 vCPUs (AMD EPYC, Intel Xeon).", "rev-vdW-DF2 single point on a slab in our DFT code, with a search for lower electronic states, 4 runs (76 to 83 atoms): 32 to 390 s each on 16 vCPUs (AMD EPYC).", "a search for a fragment's poses with the learned potential PET-MAD (83 atoms): 476 s on 16 vCPUs (Intel Xeon).", "r²SCAN+rVV10 single point on a slab in our DFT code, with a search for lower electronic states, 2 runs (76 to 83 atoms): 436 to 637 s each on 16 vCPUs (Intel Xeon).", "optB88-vdW single point on a slab in our DFT code, with a search for lower electronic states, 2 runs (76 to 83 atoms): 62 to 171 s each on 16 vCPUs (AMD EPYC, Intel Xeon).", "RPBE single point on a slab in our DFT code, with a search for lower electronic states, 2 runs (76 to 83 atoms): 53 to 85 s each on 16 vCPUs (AMD EPYC, Intel Xeon).", "rev-vdW-DF2 force constants of an adsorbate by finite differences in our DFT code, 2 runs (83 atoms): 283 to 1,331 s each on 16 vCPUs (AMD EPYC, Intel Xeon)."]}